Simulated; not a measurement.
{"title": "The resistivity that dilute W adds to CoSi2", "method": "Plane-wave PAW DFT in our DFT code, at 570 eV with a Fermi–Dirac smearing of 0.1 eV. In a small cell of 81 sites, r²SCAN relaxed each defect from one or more shaken starts with no symmetry, and the lowest end was searched for lower electronic and magnetic states in each functional but LAK, which is run without spin, and only where r²SCAN finds no moment. A moment that gains under 0.01 eV is dropped. That form, and up to two within 0.2 eV of it, were then relaxed with their symmetry held in a large cell of 192 sites at the crystal's own lattice, which chose between them. The resistivity is that of a lone defect in the infinite metal, to all orders in the large cell's self-consistent potential (on 4×4×4 k-points), and is averaged over its equivalent sites and orientations. One at.% is one defect for each 100 of the crystal's atoms. At the Co site, a separate search in that small cell began with the guest in holes beside the empty site, or in the place of an unlike neighbour that had moved onto it. A few of its lowest new ends were further starts, and were ranked in the large cell too. One is taken if it's lower by about 0.02 eV or more. At the Co site, a lower form of another sort, with the guest well off that site or a host atom off its own, is given separately, as a pair. Its gain is from the final runs, while the energies of the next lowest ends are the relaxations', so the two can differ. PBEsol, RPBE and LAK take the same structure, scaled to their own volume of the crystal. It's the cold, dilute limit, with no phonons, clusters or Kondo effect, and with no spin–orbit coupling unless that is named.", "our tests": "In our r²SCAN tests on about ten symmetric defects in six good metals, a denser mesh or a smearing of 0.04 eV changed the resistivity by at most 2%, and a cell of half the size by at most 4% (or 5% for one very weak scatterer). On 28 impurities' places, about twice as many fresh starts of the same kinds found nothing lower by more than about 0.01 eV, but other kinds of start often did. The functionals' spread is no bound on the error. Every guest between the sites also had a separate search, which began with it in a host atom's place. That found a lower form for about one in twelve, all in compounds, and their records give that form or tell of it. About half of all the guests between the sites also had a wider search in VASP, which led to a form lower than ours for about 4% of them, so some of the rest probably have one too. Where H, B, C, N, O, F, P, S, Cl or Ar stands for a host atom, it was also searched from farther off that site. That found a lower form or pair at about one site in five, as their records say. Other guests had that search only in a few roomy hosts. About 600 of the searched sites also had a wider search in VASP, which led to a still lower form or pair at about 4% of them, so some of the rest probably have one too.", "lab check": "This method passed its lab check on elemental metals. The main method differed from the measured residual resistivities of 67 solutes and vacancies, in 12 elemental metals, by 30% on average, where our limit for passing is 35%. The 6 vacancies were off by a factor of 1.6 on average (5 too high), and the 12 solutes in cobalt by a factor of 1.6 on average (11 too low). The worst was a magnetic solute, too low by a factor of 4.9 in r²SCAN, but within a quarter in three other functionals. The main method differed from 6 less certain values, among them Ru's only two, by a factor of 2.3 on average. We found no measurement for Rh, Ir or a compound.", "host": {"formula": "CoSi2", "structure": "fluorite", "space group": "Fm-3m (225)", "a, b and c in r²SCAN, Å": [5.316, 5.316, 5.316]}, "defects": [{"defect": "W between the sites", "the added resistivity in the dilute limit, in µΩ·cm per at.%, as a mean over directions": {"r²SCAN": 13.4, "PBEsol": 13.5, "RPBE": 13.4, "LAK": 13.2}, "the methods' range, as % of their mean": 2, "that resistivity from the small cell, in r²SCAN": {"relaxed": 13.7, "relaxed, with spin–orbit coupling": 13.8}, "the relaxed defect, in r²SCAN": {"nearest atoms' distances from it, Å (and those of their sites in the perfect crystal)": ["8 Si at 2.48 (2.30)", "6 Co at 2.64 (2.66)"], "largest move of a host atom, Å": 0.18, "swelling of the crystal at a fixed number of sites, Å³, from the stress": 14.5, "Bader charge, e": 0.32, "host atoms' median Bader charges, e": {"Co": -1.17, "Si": 0.58}}, "search": {"starts": 1}}, {"defect": "W off the middle of the Co site", "the added resistivity in the dilute limit, in µΩ·cm per at.%, as a mean over directions": {"r²SCAN": 21.4, "PBEsol": 21.4, "RPBE": 21.4, "LAK": 21.2}, "the methods' range, as % of their mean": 1, "that resistivity from the small cell, in r²SCAN": {"relaxed": 22.0, "with the host's atoms left on their sites": 25.2, "relaxed, with spin–orbit coupling": 22.1}, "the relaxed defect, in r²SCAN": {"nearest atoms' distances from it, Å (and those of their sites in the perfect crystal)": ["4 Si at 2.41 (1.98)", "4 Si at 2.67 (2.77)"], "largest move of a host atom, Å": 0.43, "distance from the site's middle, Å": 0.71, "swelling of the crystal at a fixed number of sites, Å³, from the stress": 10.3, "Bader charge, e": -0.15, "host atoms' median Bader charges, e": {"Co": -1.17, "Si": 0.58}}, "search": {"starts": 1}, "doubts": ["Some of these results are doubtful; see the notes after them."], "notes_on_the_results": {"doubts": ["In r²SCAN it's only metastable, since the same atoms are 0.31 eV lower as a pair: W in a hole 2.6 Å from a vacancy on the Co site."]}}, {"defect": "W on the Si site", "the added resistivity in the dilute limit, in µΩ·cm per at.%, as a mean over directions": {"r²SCAN": 12.6, "PBEsol": 12.8, "RPBE": 12.5, "LAK": 12.1}, "the methods' range, as % of their mean": 6, "that resistivity from the small cell, in r²SCAN": {"relaxed": 12.5, "with the host's atoms left on their sites": 12.4, "relaxed, with spin–orbit coupling": 12.5}, "the relaxed defect, in r²SCAN": {"nearest atoms' distances from it, Å (and those of their sites in the perfect crystal)": ["4 Co at 2.32 (2.30)", "6 Si at 2.69 (2.66)"], "largest move of a host atom, Å": 0.04, "swelling of the crystal at a fixed number of sites, Å³, from the stress": 6.5, "Bader charge, e": 0.88, "host atoms' median Bader charges, e": {"Co": -1.16, "Si": 0.58}}, "search": {"starts": 1}}], "lower pairs": [{"defect": "W in a hole 2.6 Å from a vacancy on the Co site", "the added resistivity in the dilute limit, in µΩ·cm per at.%, as a mean over directions": {"r²SCAN": 23.7, "PBEsol": 23.3, "RPBE": 23.7, "LAK": 24.2}, "the methods' range, as % of their mean": 4, "its energy less that of W off the middle of the Co site, which has the same atoms, eV": {"r²SCAN": -0.31, "PBEsol": -0.41, "RPBE": -0.29}, "that resistivity from the small cell, in r²SCAN": {"relaxed": 23.7, "with the host's atoms left on their sites": 22.9, "relaxed, with spin–orbit coupling": 23.8}, "the relaxed defect, in r²SCAN": {"nearest atoms' distances from it, Å (and those of their sites in the perfect crystal)": ["4 Si at 2.42 (2.25)", "4 Si at 2.52 (2.36)", "4 Co at 2.68 (2.66)", "1 Co at 2.69 (2.75)"], "largest move of a host atom, Å": 0.19, "distance from the site's middle, Å": 2.56, "swelling of the crystal at a fixed number of sites, Å³, from the stress": 12.6, "Bader charge, e": 0.13, "host atoms' median Bader charges, e": {"Co": -1.17, "Si": 0.58}}, "search": {"starts": 2, "of which ended in this form": 1, "next lowest ends, in r²SCAN": [{"eV higher, in the large cell": 0.32, "nearest atoms": {"Si": 8}, "shortest distance, Å": 2.41}]}, "doubts": ["Some of these results are doubtful; see the notes after them."], "notes_on_the_results": {"doubts": ["In r²SCAN the pair is hardly bound, if at all, as its energy is +0.07 eV against two separate defects, W on the Si site and Si on the Co site."]}}], "where it sits": {"about": "Each place's energy over the lowest one's, in eV, with any host atom that it replaces returned to the crystal. Vibrations are left out, and this doesn't say how much dissolves. The energies depend on the host's chemical potentials, and are given at the two outer bounds, where one of its own point defects costs nothing. A compound that forms a second phase first can stop an eV or more short of either. A functional is left out if those defects lack it, or if in it they would form by themselves. A place that is lowest at both bounds is lowest at any composition, and otherwise these don't settle it.", "at the bound that is rich in Co": {"between the sites": {"r²SCAN": 0.15, "PBEsol": 0.0, "RPBE": 0.15}, "off the middle of the Co site": {"r²SCAN": 1.78, "PBEsol": 1.66, "RPBE": 1.71}, "on the Si site": {"r²SCAN": 0.0, "PBEsol": 0.06, "RPBE": 0.0}, "in a hole 2.6 Å from a vacancy on the Co site": {"r²SCAN": 1.48, "PBEsol": 1.25, "RPBE": 1.42}}, "at the bound that is rich in Si": {"between the sites": {"r²SCAN": 0.0, "PBEsol": 0.0, "RPBE": 0.0}, "off the middle of the Co site": {"r²SCAN": 0.69, "PBEsol": 0.8, "RPBE": 0.66}, "on the Si site": {"r²SCAN": 0.32, "PBEsol": 0.49, "RPBE": 0.31}, "in a hole 2.6 Å from a vacancy on the Co site": {"r²SCAN": 0.39, "PBEsol": 0.39, "RPBE": 0.37}}, "halfway between those": {"between the sites": {"r²SCAN": 0.0, "PBEsol": 0.0, "RPBE": 0.0}, "off the middle of the Co site": {"r²SCAN": 1.16, "PBEsol": 1.23, "RPBE": 1.11}, "on the Si site": {"r²SCAN": 0.09, "PBEsol": 0.28, "RPBE": 0.08}, "in a hole 2.6 Å from a vacancy on the Co site": {"r²SCAN": 0.86, "PBEsol": 0.82, "RPBE": 0.83}}}, "series": ["The resistivity of W between the sites in conductors for wiring", "The resistivity of foreign atoms between the sites of CoSi2", "The resistivity of W in place of an atom in conductors for wiring", "The resistivity of foreign atoms on the Co site of CoSi2", "The resistivity of foreign atoms on the Si site of CoSi2", "The resistivity of W paired with a vacancy or a displaced atom in conductors for wiring"], "structures, in r²SCAN": {"crystal": {"primitive vectors, Å": [[0.0, 2.658, 2.658], [2.658, 0.0, 2.658], [2.658, 2.658, 0.0]], "atoms, Å": ["Co 0 0 0", "Si 1.329 1.329 1.329", "Si 3.987 3.987 3.987"], "supercell, in primitive vectors": [[4, 0, 0], [0, 4, 0], [0, 0, 4]]}, "W between the sites": {"place in the crystal, Å": [2.658, 2.658, 2.658], "nearest atoms, from there": ["W 0 0 0", "Si -1.434 -1.434 -1.434", "Si 1.434 1.434 1.434", "Si 1.434 1.434 -1.434", "Si -1.434 -1.434 1.434", "Si 1.434 -1.434 1.434", "Si -1.434 1.434 -1.434", "Si -1.434 1.434 1.434", "Si 1.434 -1.434 -1.434", "Co 0 0 -2.642", "Co 0 -2.642 0", "Co 2.642 0 0", "Co -2.642 0 0", "Co 0 2.642 0", "Co 0 0 2.642"]}, "W off the middle of the Co site": {"place in the crystal, Å": [0.0, 0.0, 0.0], "nearest atoms, from there": ["W 0 0.711 0", "Si -1.316 -1.197 1.316", "Si 1.316 -1.197 -1.316", "Si 1.316 -1.197 1.316", "Si -1.316 -1.197 -1.316", "Si 1.629 1.406 1.629", "Si -1.629 1.406 -1.629", "Si -1.629 1.406 1.629", "Si 1.629 1.406 -1.629", "Co 2.602 2.589 0", "Co 0 2.589 -2.602", "Co 0 2.589 2.602", "Co -2.602 2.589 0", "Co -2.623 -2.576 0", "Co 0 -2.576 2.623", "Co 0 -2.576 -2.623", "Co 2.623 -2.576 0", "Co 2.761 -0.034 2.761", "Co -2.761 -0.034 -2.761", "Co -2.761 -0.034 2.761", "Co 2.761 -0.034 -2.761", "Si 1.321 -3.944 -1.321", "Si -1.321 -3.944 1.321", "Si -1.321 -3.944 -1.321", "Si 1.321 -3.944 1.321"]}, "W on the Si site": {"place in the crystal, Å": [1.329, 1.329, 1.329], "nearest atoms, from there": ["W 0 0 0", "Co -1.341 -1.341 -1.341", "Co 1.341 1.341 -1.341", "Co 1.341 -1.341 1.341", "Co -1.341 1.341 1.341", "Si 0 0 2.694", "Si 0 2.694 0", "Si -2.694 0 0", "Si 2.694 0 0", "Si 0 -2.694 0", "Si 0 0 -2.694", "Si 2.67 2.67 -0.004", "Si -2.67 -2.67 -0.004", "Si 2.67 -0.004 2.67", "Si 0.004 -2.67 2.67", "Si -2.67 -0.004 -2.67", "Si 0.004 2.67 -2.67", "Si -0.004 2.67 2.67", "Si -2.67 0.004 2.67", "Si -2.67 2.67 0.004", "Si -0.004 -2.67 -2.67", "Si 2.67 0.004 -2.67", "Si 2.67 -2.67 0.004"]}, "W in a hole 2.6 Å from a vacancy on the Co site": {"place of the site that lost its atom, Å": [0.0, 0.0, 0.0], "nearest atoms, from there": ["Si 1.334 1.32 1.32", "Si 1.334 -1.32 -1.32", "Si 1.334 -1.32 1.32", "Si 1.334 1.32 -1.32", "Si -1.31 -1.464 1.464", "Si -1.31 1.464 -1.464", "Si -1.31 1.464 1.464", "Si -1.31 -1.464 -1.464", "W -2.563 0 0", "Co 2.625 2.631 0", "Co 2.625 0 2.631", "Co 2.625 0 -2.631", "Co 2.625 -2.631 0", "Co 0.029 -2.651 2.651", "Co 0.029 2.651 -2.651", "Co 0.029 2.651 2.651", "Co 0.029 -2.651 -2.651", "Co -2.676 -2.678 0", "Co -2.676 0 -2.678", "Co -2.676 0 2.678", "Co -2.676 2.678 0", "Si 3.996 -1.332 -1.332", "Si 3.996 1.332 1.332", "Si 3.996 1.332 -1.332", "Si 3.996 -1.332 1.332", "Si -4.068 1.427 -1.427", "Si -4.068 -1.427 1.427", "Si -4.068 -1.427 -1.427", "Si -4.068 1.427 1.427", "Co -5.253 0 0"]}}, "run_times": ["r²SCAN relaxation of the perfect crystal in our DFT code (3 atoms): 4 s on 8 vCPUs (AMD EPYC).", "r²SCAN relaxations from several starts, without symmetry, in our DFT code, 4 runs (81 to 82 atoms): 286 to 333 s each on 16 vCPUs (AMD EPYC).", "r²SCAN search for lower electronic states in our DFT code, 4 runs (81 to 82 atoms): 197 to 283 s each on 16 vCPUs (AMD EPYC).", "PBEsol stresses of the perfect crystal, for its volume, in our DFT code (3 atoms): 7 s on 8 vCPUs (AMD EPYC).", "PBEsol search for lower electronic states in our DFT code, 4 runs (81 to 82 atoms): 89 to 150 s each on 16 vCPUs (AMD EPYC).", "RPBE stresses of the perfect crystal, for its volume, in our DFT code (3 atoms): 8 s on 8 vCPUs (AMD EPYC).", "RPBE search for lower electronic states in our DFT code, 4 runs (81 to 82 atoms): 98 to 222 s each on 16 vCPUs (AMD EPYC).", "r²SCAN relaxation in our DFT code, 4 runs (192 to 193 atoms): 44 to 181 s each on 16 vCPUs (AMD EPYC).", "r²SCAN residual resistivity in our DFT code, 11 runs (81 to 193 atoms): 42 to 347 s each on 16 vCPUs (AMD EPYC, Intel Xeon).", "PBEsol residual resistivity in our DFT code, 4 runs (192 to 193 atoms): 129 to 391 s each on 16 vCPUs (AMD EPYC, Intel Xeon).", "RPBE residual resistivity in our DFT code, 4 runs (192 to 193 atoms): 156 to 258 s each on 16 vCPUs (AMD EPYC).", "LAK stresses of the perfect crystal, for its volume, in our DFT code (3 atoms): 12 s on 8 vCPUs (AMD EPYC).", "LAK residual resistivity in our DFT code, 4 runs (192 to 193 atoms): 158 to 317 s each on 16 vCPUs (AMD EPYC).", "r²SCAN+SOC residual resistivity in our DFT code, 4 runs (81 to 82 atoms): 219 to 500 s each on 16 vCPUs (AMD EPYC).", "r²SCAN single point on the perfect supercell in our DFT code, 2 runs (81 to 192 atoms): 10 to 18 s each on 16 vCPUs (AMD EPYC).", "PBEsol single point on the perfect supercell in our DFT code (192 atoms): 19 s on 16 vCPUs (AMD EPYC).", "RPBE single point on the perfect supercell in our DFT code (192 atoms): 17 s on 16 vCPUs (AMD EPYC).", "r²SCAN stresses of the perfect crystal, for its volume, in our DFT code (3 atoms): 13 s on 8 vCPUs (AMD EPYC)."]}